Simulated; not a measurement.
{"formula": "Sc4W2Si3C3", "space_group": "C2/c", "property": "relaxed structure and formation energy", "method": {"name": "r²SCAN", "program": "dft", "known_error": "On alloys and other crystals with few anions or none in our tests, it missed measured formation enthalpies by 0.05 eV per atom and volumes by 1.5% on average. Its competing phases and elements may have used any of our builds. Put on one zero, their energies agreed within 0.13 meV per atom in nine of ten, but about one magnetic run in fifty ended in another state."}, "notes": ["A learned potential took the relaxation's first steps, and DFT finished it. No distortion of lower symmetry was looked for, except any that an order of spins or orbitals brings, so the crystal may be unstable against one.", "The values with spin–orbit coupling rest on a further run, with no atom moved. All the others leave it out.", "The hull is built from a list of measured and predicted phases of these elements, in the same method. Most of those were relaxed by a learned potential and then loosely by DFT, which in a few left the potential's cell as it was.", "In our tests the cohesive energies of 22 transition metals missed by 0.4 eV per atom on average, and a compound carries its elements' errors in proportion.", "The states at the Fermi level are averaged over about 0.1 eV.", "A label such as Sc1 counts that element's sites, in the structure's order.", "The formation energy is relative to hcp Sc (ferromagnetic in r²SCAN, unlike the real metal; the moments lower that metal by about 40 meV per Sc atom), bcc W, diamond Si and graphite.", "Our list of phases has no other structure of this formula, so none was compared."], "structure": {"cell": {"a": 9.616, "b": 5.591, "c": 13.405, "beta": 103.9}, "sites": [["Sc", "8f", 0.1158, 0.0754, 0.1], ["Sc", "8f", 0.2127, 0.0897, 0.3996], ["W", "8f", 0.0625, 0.4115, 0.9196], ["Si", "4e", 0, 0.8413, 0.25], ["Si", "8f", 0.1307, 0.4572, 0.2488], ["C", "4c", 0.25, 0.25, 0], ["C", "8f", 0.0794, 0.2613, 0.4997]], "relaxed_in": "r²SCAN", "before_relaxation": {"source": "a calculated one from the Open Quantum Materials Database", "space_group": "C2/c", "cell": {"a": 9.616, "b": 5.58, "c": 13.48, "beta": 103.77}, "sites": [["Sc", "8f", 0.1157, 0.076, 0.1], ["Sc", "8f", 0.2131, 0.0892, 0.3998], ["W", "8f", 0.0622, 0.4116, 0.9193], ["Si", "4e", 0, 0.8456, 0.25], ["Si", "8f", 0.1328, 0.4553, 0.2489], ["C", "4c", 0.25, 0.25, 0], ["C", "8f", 0.0798, 0.2602, 0.4998]]}}, "values": {"formation_energy_eV_per_atom": -0.644, "energy_above_hull_meV_per_atom": 0, "cohesive_energy_eV_per_atom": 6.39, "band_gap_eV": 0.0, "states_at_fermi_level_per_eV_per_atom": 0.3, "unenhanced_sommerfeld_coefficient_mJ_per_K2_per_mol_of_atoms": 0.71, "density_g_per_cm3": 6.34, "volume_Å3_per_atom": 14.58, "magnetic_order": "none", "formation_energy_with_spin_orbit_eV_per_atom": -0.636, "band_gap_with_spin_orbit_eV": 0.0, "states_at_fermi_level_with_spin_orbit_per_eV_per_atom": 0.29, "dimensions_of_bonding": 3, "is_polar": false, "nearest_neighbours_Å": {"W–C": 2.07, "Sc–C": 2.28, "Si–Si": 2.49}, "neighbours": {"Sc1 and Sc2": "3 C at 2.28 to 2.31 Å, 3 Si at 2.84 to 2.90 Å, 4 W at 3.00 to 3.32 Å and 5 Sc at 3.16 to 3.31 Å", "W": "3 C (1 at 2.07 and 2 at 2.11 Å), 3 Si (1 at 2.62, 1 at 2.63 and 1 at 2.66 Å), 1 W at 2.88 Å and 8 Sc at 3.00 to 3.32 Å", "Si1 and Si2": "2 Si at 2.49 to 2.52 Å, 2 W at 2.62 to 2.66 Å and 4 Sc at 2.84 to 2.90 Å", "C1": "2 W at 2.07 Å (180° apart) and 4 Sc (2 at 2.29 and 2 at 2.31 Å) [CW₂Sc₄ octahedron, angles 86 to 94°]", "C2": "2 W at 2.11 Å and 4 Sc (3 at 2.28 and 1 at 2.29 Å) [CW₂Sc₄ octahedron, angles 86 to 98°]"}, "lowest_mixture_of_other_formulas": [{"formula": "Sc5W2C7", "space_group": "Cmmm", "share_of_atoms": 0.467, "formation_energy_eV_per_atom": -0.579, "structure_is_from": "OQMD"}, {"formula": "Sc2W3Si4", "space_group": "Pnma", "share_of_atoms": 0.3, "formation_energy_eV_per_atom": -0.6, "structure_is_from": "the Materials Project"}, {"formula": "ScSi", "space_group": "Cmcm", "share_of_atoms": 0.2, "formation_energy_eV_per_atom": -0.87, "structure_is_from": "the Materials Project"}, {"formula": "SiC", "space_group": "P6_3mc", "share_of_atoms": 0.033, "formation_energy_eV_per_atom": -0.3, "structure_is_from": "the Materials Project"}], "energy_above_that_mixture_meV_per_atom": -10}, "notes_on_the_results": {"notes": ["Through its 3 C, each Sc shares edges with 2 Sc and 1 W, and corners with 5 Sc (Sc–C–Sc 88 to 180°) and 4 W. Through its 3 C, W shares edges with 2 Sc and 1 W, and corners with 8 Sc and 1 W (W–C–W 180°). That count leaves out Si.", "No lower state came from starting with parallel or opposed spins."]}, "run_times": {"relaxation_and_ground_state": ["The learned potential PET-MAD, first guess at the structure, which DFT may not use (24 atoms): 10 s on 4 vCPUs (Intel Xeon).", "r²SCAN single point (24 atoms, 30 k-points, spin-polarised): 27 s on 4 vCPUs (AMD EPYC).", "r²SCAN single point, 13 runs: from 7 s (24 atoms, 96 k-points, light settings) to 39 s (48 atoms, 60 k-points, spin-polarised, light settings) on 16 vCPUs (AMD EPYC), summing to 4.2 min.", "r²SCAN relaxation (24 atoms, 120 k-points, 6 steps): 16 s on 16 vCPUs (AMD EPYC).", "r²SCAN single point with band energies (24 atoms, 144 k-points, bands at 215 k-points): 51 s on 16 vCPUs (AMD EPYC).", "r²SCAN single point with density of states (24 atoms, 54 k-points, 432-point k-mesh for the density of states): 23 s on 16 vCPUs (AMD EPYC).", "r²SCAN+SOC single point with density of states (24 atoms, 54 k-points, 432-point k-mesh for the density of states): 78 s on 16 vCPUs (AMD EPYC).", "Together these used 1.9 vCPU-hours."]}}